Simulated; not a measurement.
{"formula": "Ac2SeSF2", "space_group": "P-3m1", "property": "Bader charges", "method": {"name": "r²SCAN, with Bader's analysis of the density", "program": "our DFT code", "known_error": "In our tests on over 100 crystals, our DFT code's and VASP's mean charges of an element differed by 0.01 e in the median, and by about 0.3 e at most, in perchlorates, where our DFT code's match a calculation with all the electrons."}, "notes": ["A Bader charge is not an oxidation state: in a salt it's usually smaller, and in an alloy it also counts how the atoms share the space.", "Our own script averages the atoms' charges, and gives any maximum of the density on a bond between two like atoms of a non-metal or metalloid to those atoms.", "The values leave out spin–orbit coupling.", "The remaining notes are on the crystal's structure and ground state.", "The gap in r²SCAN is typically 20 to 30% too narrow, by our tests.", "With spin–orbit coupling a gap in r²SCAN is usually too narrow, so it needn't be nearer the real one than the gap without."], "values": {"mean_charges_e": {"Ac": 2.24, "Se": -1.35, "S": -1.4, "F": -0.86}, "mean_basin_volumes_Å3": {"Ac": 22.8, "Se": 34.0, "S": 29.6, "F": 12.6}}, "structure": {"cell": {"a": 4.35, "c": 8.2}, "sites": [["Ac", "2d", "1/3", "2/3", 0.2587], ["Se", "1a", 0, 0, 0], ["S", "1b", 0, 0, 0.5], ["F", "2d", "1/3", "2/3", 0.7389]], "relaxed_in": "r²SCAN", "starting_structure": "a calculated one from the Alexandria database"}, "ground_state": {"method": "r²SCAN", "program": "our DFT code", "energy_above_hull_meV_per_atom": 7, "magnetic_order": "none"}, "run_times": {"this_property": ["Our DFT code, r²SCAN single point with Bader charges (6 atoms, 375 k-points): 15 s on 4 vCPUs (Intel Xeon)."]}}